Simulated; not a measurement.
{"formula": "Ba3Mg4Si4", "space_group": "Immm", "property": "optical response and colour of a metal", "method": {"name": "r²SCAN", "program": "dft", "known_error": "In our tests on 21 metals, its reflectance near 633 nm missed the measured one by 4 percentage points in the median, but by 19 to 28 in copper, TiN and AuAl₂, and in an earlier test by 38 in VN."}, "notes": ["The spectrum is that of independent particles, without local fields or spin–orbit coupling. The free electrons' damping isn't calculated, but taken as 0.1 eV. The transitions between bands are smeared by 0.1 eV, and their lifetimes, which would smooth peaks and dips, are left out.", "A reflectance is a flat surface's at normal incidence, and the colour is that of its mirror reflection in daylight. They and ε are means over polarisations. The film is free-standing and has that mean ε, and the sunlight is AM1.5G. The sphere is far smaller than the wavelength, and a value for a range is a mean over photon energy."], "caution": "Some of these results are doubtful; see the notes after them.", "structure": {"cell": {"a": 4.896, "b": 7.414, "c": 15.754}, "sites": [["Ba", "2a", 0, 0, 0], ["Ba", "4j", 0.5, 0, 0.3786], ["Mg", "8l", 0, 0.2966, 0.3296], ["Si", "4h", 0, 0.1666, 0.5], ["Si", "4i", 0, 0, 0.2172]], "relaxed_in": "r²SCAN", "starting_structure": "a calculated one from the Alexandria database"}, "values": {"unscreened_plasma_energy_of_free_electrons_eV": null, "polarisation_of_plasmon_and_onset": "none, as they are those of the mean ε", "lowest_plasmon_eV": null, "interband_onset_eV": null, "reflectance_percent": {"450 nm": 56, "550 nm": 54, "633 nm": 51, "650 nm": 51}, "permittivity_at_633_nm": {"ε1": 19, "ε2": 22}, "interband_ε2": {"0.5 eV": 1.7, "0.75 eV": 4.1, "1 eV": 4.7, "1.25 eV": 7.9, "1.5 eV": 13, "2 eV": 22, "3 eV": 20, "5 eV": 5.8}, "colour_CIELAB": {"L*": 78, "a*": -2, "b*": -2, "C*": 3}, "sunlight_absorbed_by_an_opaque_piece_percent": 51, "daylight_through_a_10_nm_film_percent": 16, "width_of_hyperbolic_range_eV": 0.0, "absorption_of_a_small_sphere_in_water_um2_per_um3": {"400 to 700 nm": 9.4, "700 to 1350 nm": 1.8}, "mean_interband_ε2_from_800_to_2500_nm": 6.3}, "ground_state": {"method": "r²SCAN", "program": "dft", "energy_above_hull_meV_per_atom": 61, "magnetic_order": "none"}, "notes_on_the_results": {"notes": ["In this method it is a semimetal, whose few free carriers depend on how the Fermi level is smeared. Their plasma energy comes out about 1.0 eV (1.4 along a, 0.8 along b and 0.6 along c), which is too rough to count as a value, and the plasmon gets none either.", "Up to 8 eV, the mean ε₂ of the transitions between bands has a local peak of 28 at 2.4 eV. It is already over 1 at 0.3 eV, the lowest energy that is looked at, so no onset is given.", "At 633 nm, depending on the polarisation, it reflects 52% along a, 53% along b and 48% along c, a contrast of 5 points.", "The absorption of a small sphere of it in water has no strong, clear peak between 0.5 and 5 eV, but rises to 91 μm² per μm³ by 5 eV. The sphere's plasmon needs ε₁ near −3.5 and a small ε₂.", "From 2.60 eV to 3.02 eV, ε₁ is negative for one polarisation and positive for another. But to count as hyperbolic it has to be larger in size than ε₂ in both, and no such range is 0.05 eV wide. Within that stretch it comes nearest at 2.70 eV, where ε is −2.5 + 25i along a, 1.6 + 25i along b and 1.8 + 19i along c."]}, "run_times": {"this_property": ["r²SCAN single point with independent-particle optics (11 atoms, 240 k-points, 120-point k-mesh for the optics, 138 bands, k·p interpolation between the k-points): 79 s on 4 vCPUs (AMD EPYC)."]}}